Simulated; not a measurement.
{"formula": "SrBiF7", "space_group": "P2_1/m", "property": "Seebeck coefficient against doping and temperature", "of": {"carriers": "holes"}, "method": {"name": "Boltzmann equation at a constant relaxation time, on HSE06's bands with spin–orbit coupling, as our own script fitted them to its levels and r²SCAN's", "program": "The DFT code and BoltzTraP2 26.3.1", "known_error": "In our only tests with gaps over 1 eV in r²SCAN, on three oxides and TiCoSb, whose gaps reach 2.2 eV, it fell short of all 14 measured coefficients, typically by a third."}, "notes": ["BoltzTraP2 interpolated the bands from 100 k-points that symmetry leaves distinct, and misses further points near the edges by about 1 meV.", "Each mass is that of one parabolic band with as many holes and the same conductivity or Seebeck coefficient.", "The values without an axis are for grains of all orientations side by side. In so low a symmetry the axes are the conductivity's principal ones, which are found anew at each doping and temperature.", "While one sign of carrier conducts, the coefficient depends on how the relaxation time changes with energy, and not on its length. The second set of values has scattering in proportion to the density of states, which in doped crystals missed measurements by more, nearly always falling short, and sometimes had the wrong sign.", "Doping only moves the Fermi level in the static crystal's bands, which is crude at 10²¹ per cm³. Phonon drag and polarons are left out, and whether the crystal can be so doped or so heated isn't calculated.", "The remaining notes are on the crystal's structure and ground state.", "The gap of a halide in r²SCAN is typically 25 to 35% too narrow, by our tests."], "caution": "Some of these results are doubtful; see the notes after them.", "values": {"net_doping_per_cm3": [1e+18, 1e+19, 1e+20, 1e+21], "seebeck_coefficient_microvolt_per_K": {"300 K": [710, 512, 317, 148], "600 K": [823, 625, 427, 236], "900 K": [872, 674, 476, 280]}, "seebeck_coefficient_with_scattering_by_density_of_states_microvolt_per_K": {"300 K": [634, 436, 240, 61], "600 K": [741, 542, 345, 153], "900 K": [803, 605, 407, 211]}, "seebeck_coefficient_by_axis_microvolt_per_K": {"best conducting": {"300 K": [702, 504, 308, 134], "600 K": [807, 608, 411, 219], "900 K": [859, 661, 462, 266]}, "second": {"300 K": [706, 508, 314, 163], "600 K": [853, 655, 457, 267], "900 K": [892, 694, 496, 298]}, "third": {"300 K": [750, 552, 357, 172], "600 K": [816, 618, 420, 225], "900 K": [869, 671, 472, 277]}}, "conductivity_over_relaxation_time_1e18_per_ohm_m_s": {"300 K": [0.0051, 0.05, 0.49, 4.0], "600 K": [0.0027, 0.027, 0.27, 2.5], "900 K": [0.0018, 0.018, 0.18, 1.7]}, "conductivity_over_relaxation_time_by_axis_1e18_per_ohm_m_s": {"best conducting": {"300 K": [0.0087, 0.087, 0.84, 6.6], "600 K": [0.0042, 0.042, 0.41, 3.7], "900 K": [0.0025, 0.025, 0.25, 2.4]}, "second": {"300 K": [0.0043, 0.042, 0.41, 3.3], "600 K": [0.0026, 0.026, 0.26, 2.5], "900 K": [0.0019, 0.019, 0.19, 1.8]}, "third": {"300 K": [0.0022, 0.022, 0.22, 2.0], "600 K": [0.0014, 0.014, 0.14, 1.2], "900 K": [0.00088, 0.0088, 0.087, 0.82]}}, "fermi_level_below_the_valence_band_top_eV": {"300 K": [-0.15, -0.09, -0.03, 0.04], "600 K": [-0.38, -0.26, -0.14, -0.02], "900 K": [-0.64, -0.46, -0.28, -0.1]}, "conductivity_mass_in_electron_masses": {"300 K": [5.6, 5.6, 5.7, 7.1], "600 K": [10, 10, 10, 11], "900 K": [16, 16, 16, 17]}, "seebeck_mass_in_electron_masses": {"300 K": [5.4, 5.4, 5.4, 6.0], "600 K": [6.4, 6.4, 6.4, 6.5], "900 K": [6.3, 6.3, 6.3, 6.2]}, "highest_power_factor_over_relaxation_time_1e10_W_per_m_K2_s": {"300 K": 8.8, "600 K": 14, "900 K": 13}, "doping_at_that_power_factor_per_cm3": {"300 K": 1e+21, "600 K": 1e+21, "900 K": 1e+21}, "seebeck_coefficient_at_that_power_factor_microvolt_per_K": {"300 K": 148, "600 K": 236, "900 K": 280}, "gap_of_these_bands_eV": 4.29}, "structure": {"cell": {"a": 4.922, "b": 7.392, "c": 6.813, "beta": 94.42}, "sites": [["Sr", "2e", 0.0373, 0.25, 0.3135], ["Bi", "2e", 0.4637, 0.25, 0.7824], ["F", "2e", 0.1445, 0.25, 0.9541], ["F", "2e", 0.5956, 0.25, 0.5014], ["F", "2e", 0.6415, 0.25, 0.068], ["F", "4f", 0.1884, 0.0728, 0.6334], ["F", "4f", 0.3121, 0.5202, 0.2051]], "relaxed_in": "r²SCAN", "starting_structure": "a guess, made by putting other elements into another crystal's structure, and relaxing or resizing it with learned potentials"}, "ground_state": {"method": "r²SCAN", "program": "dft", "energy_above_hull_meV_per_atom": 0, "magnetic_order": "none"}, "notes_on_the_results": {"notes": ["The holes are so heavy that they may hop rather than move in bands, which the calculation assumes.", "The bands are r²SCAN's, corrected by a fit to HSE06's own levels at 39 k-points. Near the edges the fit misses a point that is left out of it by about 4 meV, on average.", "The bands have a gap of 4.29 eV, against a gap of 2.86 eV in r²SCAN with spin–orbit coupling.", "Within 0.3 eV of their top, the valence bands have maxima at Γ (one valley), at a point near k = (0.01, 0.27, 0.42) (2 valleys, 0.14 eV lower), at the zone-boundary point k = (0, 0, 0.5) (one valley, 0.16 eV lower), at a point near k = (0.06, 0.31, 0.48) (one valley, 0.27 eV lower) and further off at other points. Here k is in the reciprocal axes of the conventional cell. Valleys with a barrier of under 15 meV between them count as one.", "The highest power factor is sought among the dopings of 10¹⁷ to 10²¹ per cm³ that give the coefficient the carriers' own sign, and leave the Fermi level within 0.5 eV of the gap. At 300, 600 and 900 K it is still rising at one of those limits."]}, "run_times": {"this_property": ["r²SCAN+SOC single point with band energies, 3 runs (18 atoms, 45 k-points): from 13 s (bands at 9 k-points) to 33 s (bands at 66 k-points) on 16 vCPUs, summing to 73 s.", "Gaussian-process model of a hybrid's correction to the bands, 3 runs: 1 to 2 s each on 4 vCPUs (Intel Xeon), summing to 4 s.", "HSE06+SOC single point with band energies, 2 runs (18 atoms, 16 k-points, light settings): 80 s (bands at 12 k-points) and 2.6 min (bands at 18 k-points) on 16 vCPUs (AMD EPYC).", "BoltzTraP2, band interpolation and Boltzmann transport (18 atoms, 21 bands, 100 irreducible k-points): 6 s on 4 vCPUs (Intel Xeon).", "BoltzTraP2, band interpolation and search for valleys (18 atoms, 21 bands, 100 irreducible k-points): 2 s on 4 vCPUs (Intel Xeon).", "Together these used 83 vCPU-minutes."]}}